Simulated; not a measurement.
{"formula": "Co2Ge", "space_group": "Pnma", "property": "dilute substitutional solute", "of": {"solute": "S"}, "method": {"name": "r²SCAN supercell, relaxed in a fixed cell and corrected for its strain", "program": "dft", "known_error": "In pure non-magnetic metals, plain r²SCAN missed 22 measured heats of solution by 0.13 eV on average and up to 0.5, 32 changes of volume by 0.6 Å³ and up to 3.8, with transition metals' the worst, and 18 bindings with a vacancy by 0.07 eV and up to 0.2, and all three heats at saturation were 0.3 to 0.7 eV too high; no compound was checked; no magnet was checked in this functional."}, "notes": ["One atom of S took the place of one of Ge or Co in a ferromagnetic supercell of 72 atoms that repeats every 9.5 Å, and the atoms were relaxed in the fixed cell. Each of three unlike sites was calculated.", "An element's sites are numbered in the order in which the structure lists them.", "The remaining notes are on the crystal's structure and ground state.", "r²SCAN puts the magnetic metals Cr, Fe and Co too low in energy beside many of their compounds, so one that has been made can seem unstable, most of all where that element is among its competing phases.", "r²SCAN can give a metal moments that are too large, or that the real one lacks, and can choose the wrong order."], "structure": {"cell": {"a": 4.988, "b": 3.819, "c": 7.144}, "sites": [["Co", "4c", 0.0365, 0.25, 0.2236], ["Co", "4c", 0.1743, 0.25, 0.5624], ["Ge", "4c", 0.2033, 0.25, 0.8954]], "relaxed_in": "r²SCAN", "starting_structure": "a calculated one from the Materials Project"}, "values": {"replaces": "Ge", "heat_of_solution_from_its_element_eV": 0.02, "chemical_potential_of_the_replaced_atom_for_that_heat_from_its_element_eV": -0.21, "heat_of_solution_at_saturation_eV": 1.04, "change_of_volume_Å3_per_solute_atom": -0.5}, "ground_state": {"method": "r²SCAN", "program": "dft", "energy_above_hull_meV_per_atom": 81, "magnetic_order": "ferromagnetic"}, "notes_on_the_results": {"notes": ["Its heat of solution on Ge is 0.02 eV, counted from orthorhombic S₈ (space group Fddd). By these energies the host lies above a mixture of other phases, and so can't grow in equilibrium. The conditions that those would set stand in for its growth, with a chemical potential, counted from the element at 0 K, of −0.21 eV for Ge. The heat would be 1.42 eV on Co1 and 1.66 eV on Co2. At saturation the heat on Ge is 1.04 eV, with chemical potentials, counted from the elements at 0 K, of −1.02 eV for S and −0.21 eV for Ge, in equilibrium with solid CoGe (structure by analogy) and solid CoS from our own calculations. That heat depends on how stable solid CoGe and solid CoS really are, for which only a predicted structure was used. The higher the heat at saturation, the less dissolves. The host lies 81 meV per atom above its competing phases of other formulas, and is taken as level with them for the chemical potentials, which is a convention: setting them by the host and some of those phases could move a heat by many times that much.", "With the S on Ge, relaxing moves the nearest atoms: 10 Co by between 0.19 Å inwards and 0.13 Å outwards. The S ends 0.26 Å off the site, and as nearest neighbours has 10 Co at 2.14 to 3.00 Å. By the cell's stress and the host's bulk modulus, each atom of S would shrink the crystal by 0.5 Å³, or 5% of a mean atom's volume. The S has next to no moment. It changes the crystal's net moment by +0.36 μB.", "On Co1 the S would change the volume by +8.8 Å³, ends 0.62 Å off the site, and has 4 Co at 2.13 to 2.20 Å. On Co2 it would change the volume by +11.3 Å³, ends 0.69 Å off the site, and has 4 Co at 2.09 to 2.44 Å and 3 Ge at 2.47 to 2.51 Å.", "No site between the atoms was calculated. Each cell was relaxed again after the S had been pushed 0.3 Å off its place, so that no symmetry could hold it. That gained no more than 0.02 eV. A lower form may still have been missed. Zero-point motion and the entropy of vibrations are left out."]}, "run_times": {"this_property": ["Choice of a supercell: 2 s on 16 vCPUs (AMD EPYC).", "r²SCAN single point (12 atoms, 1,080 k-points, spin-polarised): 2.2 min on 16 vCPUs (AMD EPYC).", "r²SCAN single point, 5 runs (spin-polarised): from 1.7 min (12 atoms, 1,080 k-points) to 19 min (72 atoms, 180 k-points) on 16 vCPUs (AMD EPYC), summing to 54 min.", "r²SCAN relaxation in a fixed cell, 9 runs (72 atoms, 24 k-points, spin-polarised): from 4.3 min (4 steps) to 13 min (9 steps) on 16 vCPUs, summing to 59 min.", "Together these used 31 vCPU-hours.", "Its runs, timed or not, include those on the perfect crystal, but not any shared ones behind its elements' energies and its competing phases."]}}